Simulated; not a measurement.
{"formula": "Sn2H3CPO3Cl2", "space_group": "P-1", "property": "refractive index and optical absorption", "method": {"name": "r²SCAN+rVV10 by independent particles, moved to HSE06's gap, without excitons, local fields, phonons or spin–orbit coupling", "program": "dft", "known_error": "In our tests on 54 crystals with direct gaps over 1.2 eV, it missed the refractive index measured below the gap by 3% on average, while Abbe numbers were about a quarter too high, and absorption near the edge was often only half the measured."}, "notes": ["Local fields would lower the index and the absorption most for light polarised perpendicular to its chains.", "Coordinates of k are in the reciprocal axes of the conventional cell.", "The remaining notes are on the crystal's structure and ground state.", "The gap in r²SCAN+rVV10 is typically 20 to 30% too narrow, by our tests."], "caution": "Some of these results are doubtful; see the notes after them.", "values": {"refractive_index_at_long_wavelengths": 1.93, "electronic_permittivity": 3.72, "refractive_index_at_589_nm": 1.99, "refractive_index_at_589_nm_by_polarisation": {"at 11° from a": 1.92, "at 23° from c": 1.97, "at 16° from b": 2.06}, "birefringence_at_long_wavelengths": 0.111, "birefringence_at_589_nm": 0.136, "abbe_number": 22, "onset_of_direct_absorption_at_1_per_μm_eV": 4.46, "onset_above_band_gap_eV": 0.18, "onset_of_direct_absorption_at_10_per_μm_eV": 4.46, "direct_absorption_at_589_nm_per_μm": 0, "efficiency_of_an_ideal_solar_cell_0.5_μm_thick_by_direct_absorption_percent": 0.0}, "structure": {"cell": {"a": 4.698, "b": 6.06, "c": 13.56, "alpha": 80.92, "beta": 88.99, "gamma": 89.78}, "sites": [["Sn", "2i", 0.1853, 0.4382, 0.3664], ["Sn", "2i", 0.2114, 0.7573, 0.0688], ["H", "2i", 0.0296, 0.9669, 0.7137], ["H", "2i", 0.3541, -0.0123, 0.6431], ["H", "2i", 0.3454, 0.8453, 0.7696], ["C", "2i", 0.2602, 0.9843, 0.7174], ["P", "2i", 0.3293, 0.2406, 0.7602], ["O", "2i", 0.2052, 0.2334, 0.866], ["O", "2i", 0.2201, 0.436, 0.685], ["O", "2i", 0.3428, 0.7265, 0.2318], ["Cl", "2i", 0.2094, 0.333, 0.1029], ["Cl", "2i", 0.2203, 0.749, 0.4703]], "relaxed_in": "r²SCAN+rVV10", "starting_structure": "a measured one from the Crystallography Open Database"}, "ground_state": {"method": "r²SCAN+rVV10", "program": "dft", "energy_above_hull_meV_per_atom": 0, "magnetic_order": "none"}, "notes_on_the_results": {"notes": ["Every transition is moved up by 0.55 eV, which makes the least direct gap 4.46 eV, as in HSE06. The band gap in HSE06 is 4.28 eV, and without phonons nothing is absorbed between the two.", "The transition across r²SCAN+rVV10's least direct gap, at a point near k = (0.34, −0.48, 0), is allowed: its Kane energy 2|p|²/m is 1.63 eV, as a mean over polarisations.", "Some polarisation reaches 1 per μm at 4.46 eV, and at 4.75 eV all of them do, a spread of 0.29 eV. The first polarisation lies at 16° from b and the last at 19° from a, 82° apart.", "Up to 11 eV, the mean ε₂, smoothed, has peaks of 4.7 at 5.9 eV and 4.8 at 7.2 eV.", "Spin–orbit coupling, which is left out, narrows the least direct gap by 0.06 eV, and may move the onsets by as much.", "The onsets share the error of HSE06's gap. In our tests on crystals other than halides to which it gave 4 to 6 eV, HSE06 missed 14 measured band gaps by 0.4 eV on average, nearly always too narrow, and 28 edges of absorption by as much, either way."]}, "run_times": {"this_property": ["HSE06 single point with band energies (24 atoms, 12 k-points, bands at 8 k-points): 34 s on 16 vCPUs (AMD EPYC).", "r²SCAN+rVV10 single point with independent-particle optics, 2 runs (24 atoms, 48 k-points): 47 s (1 k-point for the optics, 44 empty bands) and 6.2 min (79 empty bands) on 16 vCPUs (Intel Xeon).", "Together these used 2.0 vCPU-hours."]}}